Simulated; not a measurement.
{"formula": "CaGd2Te4", "space_group": "P2/m", "property": "orbital make-up of the electronic states", "method": {"name": "r²SCAN+rVV10, with Löwdin's projections of the states", "program": "our DFT code", "known_error": "In our tests on 61 crystals, our DFT code and VASP agreed within 0.05 eV on a centre and 1 point on a share nine times in ten, but another choice of orbitals often changes a share by 10 to 60% of itself, and typically moves a centre by 0.1 eV, or by 0.3 for an early metal's d and 0.7 for a metal's p."}, "notes": ["Our DFT code projects the states on free atoms' orbitals, made orthogonal by Löwdin's method, and our own script averages over energy, so counts and shares are approximate.", "A shell's centre is the mean energy of the middle 80% of its filled states, over all its element's atoms, and its marks are the means around their 10% and 90% points. Its count includes its share of the bonds, so a formally empty shell has one too.", "r²SCAN puts Gd's filled 4f states about 3 eV too high, and its empty ones too low.", "Energies are from the valence-band top, and states are counted down to −12 eV, or −17 for Gd 5d, Te 5s and Te 5p. A shell may have gaps between its marks, so its centre is a mean and needn't be a level. Weight in a distant band can pull a mark far out, and the centre too.", "The shares of the highest filled and the lowest empty state are means over any states that are degenerate with them. Those within 0.3 eV can differ, since a flatter band nearby can outweigh that state.", "The rest of the states lies in shells that aren't named, such as most elements' outer s, or in no orbital, as between the atoms. Most metals' empty p shells aren't projected on, so their neighbours' counts and shares take in part of that weight.", "The empty d shell of Ca is projected on for the shares, and not for the counts.", "The d shells of Ca and Gd are wide enough to take in part of the neighbours' states, so their weight in the filled states can be too high.", "These states are calculated without spin–orbit coupling, which would split Gd 4f and Te 5p.", "The remaining notes are on the crystal's structure and ground state.", "Without spin–orbit coupling, a narrow gap in r²SCAN+rVV10 of a compound of Sb, Te, Hg or Tl can be too wide as well as too narrow.", "With spin–orbit coupling a gap in r²SCAN+rVV10 is usually too narrow, so it needn't be nearer the real one than the gap without.", "r²SCAN+rVV10 can choose the wrong magnetic order, or give one to a crystal that really has none."], "caution": "The crystal's structure or ground state is in some doubt; see the notes after the results.", "structure": {"cell": {"a": 7.562, "b": 4.417, "c": 7.663, "beta": 108.24}, "sites": [["Ca", "1a", 0, 0, 0], ["Gd", "1f", 0, 0.5, 0.5], ["Gd", "1g", 0.5, 0, 0.5], ["Te", "2m", 0.2475, 0, 0.7423], ["Te", "2n", 0.2588, 0.5, 0.2505]], "relaxed_in": "r²SCAN+rVV10", "starting_structure": "a calculated one, made by putting other elements into a structure from the Materials Project or the Crystallography Open Database and relaxing it with the learned potential PET-OMat"}, "values": {"filled_shells": {"Gd 5d": {"electrons_per_atom": 1.9, "centre_eV": null, "lower_mark_eV": null, "upper_mark_eV": -1.1}, "Gd 4f": {"electrons_per_atom": 7.1, "centre_eV": -5.21, "lower_mark_eV": -5.4, "upper_mark_eV": -5.0}, "Te 5s": {"electrons_per_atom": 1.7, "centre_eV": -10.36, "lower_mark_eV": -10.8, "upper_mark_eV": -9.5}, "Te 5p": {"electrons_per_atom": 4.8, "centre_eV": -1.92, "lower_mark_eV": -3.2, "upper_mark_eV": -0.7}}, "shares_within_0.3_eV_of_the_valence_band_top_percent": {"Te 5p": 89, "Gd 4f": 5, "Gd 5d": 3, "Ca 3d": 2, "the rest": 2}, "shares_within_0.3_eV_of_the_conduction_band_bottom_percent": {"Gd 5d": 65, "Ca 3d": 20, "Te 5p": 5, "Gd 4f": 5, "the rest": 5}, "shares_of_the_highest_filled_state_percent": {"Te 5p": 91, "Gd 4f": 7, "the rest": 1}, "shares_of_the_lowest_empty_state_percent": {"Gd 5d": 68, "Ca 3d": 23, "Te 5p": 4, "the rest": 5}}, "ground_state": {"method": "r²SCAN+rVV10", "program": "our DFT code", "energy_above_hull_meV_per_atom": 20, "magnetic_order": "antiferromagnetic", "kind_of_order_is_decided_in_this_method": false}, "notes_on_the_results": {"notes": ["Part of Gd 5d lies far down, among the s bands, which pull its lower mark down to −9.1 eV, and can pull its centre too, which comes out at −2.66 eV, so neither is given as a value.", "The remaining notes are on the crystal's structure and ground state.", "Learned potentials relaxed some other structures of this formula and put them higher, and DFT didn't calculate them, so one may still be lower.", "The magnetic order is undecided, since the lowest states are too close to rank with confidence.", "The gap depends on the order: in r²SCAN+rVV10 and on the same k-points, another state, with a net moment of 14.0 μB per formula unit, has a gap that is 0.35 eV narrower."]}, "run_times": {"this_property": ["Our DFT code, r²SCAN+rVV10 single point with density of states, 2 runs (14 atoms, 4×4×4 k-mesh, 8×8×8 k-mesh for the density of states, spin-polarised): 5.2 to 7.3 min each on 16 vCPUs (Intel Xeon).", "Of these, the runs added for the analysis of the shells (methods run: r²SCAN+rVV10) used 83 vCPU-minutes.", "Of these, the runs added for the analysis of the band edges (methods run: r²SCAN+rVV10) used 2.0 vCPU-hours.", "A calculation may also rest on runs that weren't added for it."]}}